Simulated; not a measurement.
{"formula": "Ra2DyCu2CoO7", "space_group": "Pmmm", "property": "refractive index and optical absorption", "method": {"name": "r²SCAN+U by independent particles, moved to HSE06's gap, without excitons, local fields, phonons or spin–orbit coupling", "program": "our DFT code", "known_error": "We have no test on magnets or with 4f electrons held in the core, and in our tests on 54 other crystals with direct gaps over 1.2 eV, it missed the refractive index measured below the gap by 3% on average."}, "notes": ["Spin–orbit coupling, which is left out, may change the gap and this spectrum.", "Spin–orbit coupling, which is left out, may lower the onsets.", "HSE06 can hold up moments and open a false gap in a compound that is really a metal, as many with one d electron or a mixed valence are.", "The onsets share the error of HSE06's gap. In our tests on 44 magnetic insulators of 3d metals, HSE06 missed the measured gap, mostly an edge of absorption, by 0.7 eV on average, and was usually too wide.", "The remaining notes are on the crystal's structure and ground state.", "Nearly all the compounds of Ra from which the hull is built are copies of like elements' compounds, so a missing competing phase is likelier than usual.", "Dy is calculated as trivalent, with its 4f electrons held in the core, so their moment and levels are left out. Its PAW file is pslibrary's, regenerated with an added f projector that was set by agreement with VASP.", "r²SCAN binds monovalent Cu in oxides too weakly against divalent Cu and the metal, by about 0.1 eV for each Cu atom in our test against measurement. So it makes Cu₂O unstable against CuO and Cu, though the real one is stable.", "r²SCAN+U can choose the wrong magnetic order, or give one to a crystal that really has none."], "caution": "Some of these results are doubtful; see the notes after them.", "structure": {"cell": {"a": 3.877, "b": 3.877, "c": 12.102}, "sites": [["Ra", "2q", 0, 0, 0.3118], ["Dy", "1a", 0, 0, 0], ["Cu", "2t", 0.5, 0.5, 0.1288], ["Co", "1h", 0.5, 0.5, 0.5], ["O", "1d", 0.5, 0, 0.5], ["O", "2r", 0, 0.5, 0.1173], ["O", "2s", 0.5, 0, 0.1166], ["O", "2t", 0.5, 0.5, 0.3516]], "relaxed_in": "r²SCAN+U (U = 2.3 eV on Co)", "starting_structure": "a guess, made by putting other elements into another crystal's structure, with its cell estimated from like compounds, by learned potentials and a fit to DFT's volumes"}, "values": {"refractive_index_at_long_wavelengths": 2.46, "electronic_permittivity": 6.08, "refractive_index_at_589_nm": 3.01, "refractive_index_at_589_nm_by_polarisation": {"along a": 3.09, "along b": 3.44, "along c": 2.5}, "birefringence_at_long_wavelengths": 0.429, "birefringence_at_589_nm": 0.948, "abbe_number": null, "onset_of_direct_absorption_at_1_per_μm_eV": 2.28, "onset_above_band_gap_eV": 0.59, "onset_of_direct_absorption_at_10_per_μm_eV": 2.46, "direct_absorption_at_589_nm_per_μm": 0.089, "efficiency_of_an_ideal_solar_cell_0.5_μm_thick_by_direct_absorption_percent": 12.7}, "ground_state": {"method": "r²SCAN+U", "program": "our DFT code", "energy_above_hull_meV_per_atom": 28, "magnetic_order_without_4f_moments": "antiferromagnetic"}, "notes_on_the_results": {"notes": ["Every transition is moved up by 1.22 eV, which makes the least direct gap 1.69 eV, as in HSE06. That is also its band gap. The spectrum's run in our DFT code moved the transitions up by 1.40 eV, and our own script moved them from there to HSE06's direct gap, keeping their dipoles and finding the change in ε₁ by the Kramers–Kronig relation.", "The transition across r²SCAN+U's least direct gap is forbidden or nearly so: its Kane energy 2|p|²/m is under 0.01 eV. No transition at that point up to 3.0 eV higher has a mean Kane energy of 1 eV.", "Direct absorption that is under 1 per μm, but can still matter in a thick piece, begins at the least direct gap of 1.69 eV.", "Some polarisation reaches 1 per μm at 2.24 eV, and at 2.39 eV all of them do, a spread of 0.14 eV. By axis, it is first reached at 2.39 eV along a, 2.29 eV along b and 2.24 eV along c.", "Up to 9 eV, the mean ε₂, smoothed by 0.1 eV, has peaks of 13 at 2.6 eV, 2.5 at 4.2 eV and 3.6 at 5.6 eV.", "Light of 589 nm lies above the direct gap, so the index there is the real part of a complex one, which we haven't tested and which can change fast with the wavelength. The mean index rises by 0.9356 from 656 to 486 nm, for an Abbe number of 2.2, which doesn't count, since the crystal absorbs at or near those wavelengths.", "The mean indices, the absorption, its onsets and the efficiency are from n and k averaged over the three principal polarisations, whose permittivities are the eigenvalues of the complex tensor. The electronic permittivity is the mean of those eigenvalues in the static limit, and so needn't be the mean index squared. At 589 nm the three polarisations have indices of 2.50, 3.09 and 3.44, and coefficients 4πk/λ of 0.14, 0.02 and 0.11 per μm. Where the polarisations differ much, a real film or powder can be far from their mean, depending on its grains' size and orientation.", "Sunlight (AM1.5G) offers 22.7 mA/cm² above the band gap of 1.69 eV, of which a film 500 nm thick on a mirror, with no reflection at its front, absorbs 10.1. With only the radiative loss of a perfect absorber with that gap, a film's efficiency would be 12.7%. That is as uncertain as the absorption near the edge.", "The shift exceeds the gap that it corrects, so the strength of the absorption near the edge is uncertain. Where that absorption is strong, the index is uncertain too, even at long wavelengths. In a magnet one shift for all transitions is crude, and those within an ion's own shell, which colour many such crystals, are missing. Its magnetic order, with its orbitals, has less symmetry than the given structure, and so adds to any difference between polarisations. Domains, or warmth, would average that part out. The 4f electrons of Dy are held in the core, so every transition from or to them is missing, and the real crystal can absorb light below these onsets.", "The remaining notes are on the crystal's structure and ground state.", "The crystal has moments on Cu, which has no U, and in our tests on such compounds the gap in r²SCAN+U was typically a third of HSE06's."]}, "run_times": {"this_property": ["Our DFT code, HSE06 single point with band energies, 2 runs (26 atoms, 9 k-points, bands at 3 k-points, spin-polarised): 6.2 to 8.5 min each on 32 vCPUs (Intel Xeon).", "Our DFT code, PBEsol+U single point, 2 runs (26 atoms, 9 k-points, spin-polarised): 14 to 42 s each on 16 vCPUs (Intel Xeon).", "Our DFT code, PBEsol+U search for the lowest filling of the orbitals (26 atoms, 9 k-points, spin-polarised, light settings): 2.0 min on 16 vCPUs (Intel Xeon).", "Our DFT code, r²SCAN+U single point with independent-particle optics, 2 runs (26 atoms, 120 k-points, spin-polarised): 3.6 min (1 k-point for the optics, 71 empty bands) and 83 min (118 empty bands, k·p interpolation between the k-points) on 16 vCPUs (Intel Xeon).", "Together these used 32 vCPU-hours.", "Of these, the runs added for a hybrid functional (methods run: HSE06, PBEsol+U) used 8.6 vCPU-hours.", "Of these, the runs added for an absorption spectrum (methods run: r²SCAN+U) used 23 vCPU-hours.", "A calculation may also rest on runs that weren't added for it."]}}